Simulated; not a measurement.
{"formula": "NiScF6", "space_group": "R-3", "property": "a calculation that gave no result", "of": {"calculation": "magnetocrystalline anisotropy", "settings": {"functional": "r2SCAN", "self-consistent": false}}, "method": {"name": "magnetocrystalline anisotropy, for the crystal as relaxed in r²SCAN+U (U = 2.4 eV on Ni)", "program": "dft"}, "notes": ["The remaining notes are on the crystal's structure and ground state.", "In our tests on five chlorides and bromides, the gap in r²SCAN with a U was up to 1.5 eV too narrow. We have tested no fluoride, whose gap may be several eV too narrow.", "r²SCAN+U can choose the wrong magnetic order, or give one to a crystal that really has none."], "structure": {"cell": {"a": 5.159, "c": 13.523}, "sites": [["Ni", "3a", 0, 0, 0], ["Sc", "3b", 0, 0, 0.5], ["F", "18f", 0.06, 0.3454, 0.5861]], "relaxed_in": "r²SCAN+U (U = 2.4 eV on Ni)", "starting_structure": "a calculated one from the Open Quantum Materials Database"}, "ground_state": {"method": "r²SCAN+U", "program": "dft", "energy_above_hull_meV_per_atom": 31, "magnetic_order": "antiferromagnetic"}, "notes_on_the_results": {"notes": ["The anisotropy is not settled, since r²SCAN loses the gap that the crystal has in its ground state; and since the spins' response to spin–orbit coupling could not be solved in second variation. The finest k-mesh has 196 points, with a smearing of 0.1 eV."]}, "run_times": {"this_calculation": ["r²SCAN single point with force-theorem magnetic anisotropy, stopped by an error (16 atoms, 49 k-points, spin-polarised): 17 s on 16 vCPUs (AMD EPYC).", "r²SCAN single point (16 atoms, 49 k-points, spin-polarised): 18 s on 4 vCPUs (AMD EPYC).", "r²SCAN single point (16 atoms, 196 k-points, spin-polarised): 15 s on 16 vCPUs (AMD EPYC).", "pymatgen, Ewald sums of magnetic dipoles: 1 s on 4 vCPUs (AMD EPYC).", "Together these used 9.8 vCPU-minutes."]}}